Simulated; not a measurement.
{"formula": "La2NpO6", "space_group": "C2/m", "property": "electric field gradients and quadrupole couplings", "method": {"name": "r²SCAN+U (U = 1 eV on Np)", "program": "dft", "known_error": "In our tests on 74 crystals, none a known magnet or with a U, 83 quadrupole couplings lay typically 10% from the measured ones, but small ones can be far off, and in four salts with nearly degenerate d orbitals Fe's Mössbauer splittings were mostly 1.6 to 3 times too large."}, "notes": ["The gradients are for atoms at rest. Vzz is the tensor's principal value of largest size. A coupling is the size of eQVzz/h, for the isotope's tabulated quadrupole moment Q (Stone, IAEA, INDC(NDS)-0833, 2021). A site's number counts its element's sites in the structure's order.", "Spin–orbit coupling is left out, which can move the gradients at and beside Np. In our tests it moved some heavy elements' by next to nothing, and Bi's in Bi₂Se₃ by over half.", "The gradients are those of the magnetic state, whose order, uneven filling of the orbitals or slight distortion can give a site a gradient or an asymmetry that the structure's symmetry forbids. Where it makes a site's atoms differ, the largest is given. An NQR line leaves out the hyperfine field of that order, which would split it.", "The remaining notes are on the crystal's structure and ground state.", "The crystal lies 28 meV per atom above another structure of this formula, one built by analogy with a form of La₂MoO₆, in space group Cc.", "The ground state's moments on neptunium are the spins alone, without the orbital moments that spin–orbit coupling brings. The real moments on neptunium, and their order, may be quite different, or they may vanish.", "With spin–orbit coupling a gap in r²SCAN+U is usually too narrow, so it needn't be nearer the real one than the gap without.", "r²SCAN+U can choose the wrong magnetic order, or give one to a crystal that really has none."], "caution": "Some of these results are doubtful; see the notes after them.", "values": {"sites": {"La": {"Vzz_1e21_V_per_m2": 3.63, "asymmetry": 0.45, "Vzz_axis": "at 68° to its shortest bond (to O)", "isotope": "139La", "quadrupole_coupling_size_MHz": 18.1, "highest_NQR_line_MHz": 3.79}, "Np": {"Vzz_1e21_V_per_m2": null}, "O1": {"Vzz_1e21_V_per_m2": 4.04, "asymmetry": 0.28, "isotope": "17O", "quadrupole_coupling_size_MHz": 2.5, "highest_NQR_line_MHz": 0.74}, "O2": {"Vzz_1e21_V_per_m2": 2.88, "asymmetry": 0.72, "isotope": "17O", "quadrupole_coupling_size_MHz": 1.78, "highest_NQR_line_MHz": 0.494}, "O3": {"Vzz_1e21_V_per_m2": -0.36, "asymmetry": 0.91, "isotope": "17O", "quadrupole_coupling_size_MHz": 0.224, "highest_NQR_line_MHz": 0.06}}}, "structure": {"cell": {"a": 6.677, "b": 4.106, "c": 9.467, "beta": 90.63}, "sites": [["La", "4i", 0.3302, 0, 0.3354], ["Np", "2a", 0, 0, 0], ["O", "4i", 0.0088, 0, 0.7966], ["O", "4i", 0.3257, 0, 0.0526], ["O", "4i", 0.3298, 0, 0.5952]], "relaxed_in": "r²SCAN+U (U = 1 eV on Np)", "starting_structure": "a calculated one, made by putting other elements into a structure from the Materials Project or the Crystallography Open Database and relaxing it with the learned potential PET-OMat"}, "ground_state": {"method": "r²SCAN+U", "program": "dft", "energy_above_hull_meV_per_atom": 28, "magnetic_order": "ferromagnetic", "kind_of_order_is_decided_in_this_method": false}, "notes_on_the_results": {"notes": ["In 10²¹ V/m², Vzz comes out as −36.5 (asymmetry 0.52) at Np. That isn't given as a value, since the f shell may be partly filled, and this calculation can't be relied on for which of its orbitals are filled.", "Where the asymmetry is near 1, Vzz's sign and axis say little.", "The remaining notes are on the crystal's structure and ground state.", "The crystal's relaxation began in space group P-3m1 with 9 atoms in the primitive cell, and didn't keep that symmetry.", "The magnetic order is undecided, since the lowest states are too close to rank with confidence.", "The electrons with a U may settle in several states, and this is the lowest that a search found in this cell. An order of f orbitals can distort a crystal far more here than it really does."]}, "run_times": {"this_property": ["r²SCAN+U single point with electric field gradients (9 atoms, 288 k-points, spin-polarised): 29 s on 16 vCPUs (Intel Xeon)."]}}